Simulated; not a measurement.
{"formula": "CsSr2GaO4", "space_group": "Cmcm", "property": "refractive index and optical absorption", "method": {"name": "r²SCAN by independent particles, moved to HSE06's gap, without excitons, local fields, phonons or spin–orbit coupling", "program": "dft", "known_error": "In our tests on 54 crystals with direct gaps over 1.2 eV, it missed the refractive index measured below the gap by 3% on average, while Abbe numbers were about a quarter too high, and absorption near the edge was often only half the measured."}, "notes": ["The onsets share the error of HSE06's gap. In our tests on 31 oxides and halides of Zn, Cd, Ga, In, Ge, Sn or Sb, HSE06's gap was nearly always narrower than the measured one, by 0.55 eV on average.", "The remaining notes are on the crystal's structure and ground state.", "The gap in r²SCAN is typically 20 to 30% too narrow, by our tests."], "structure": {"cell": {"a": 3.529, "b": 13.124, "c": 12.342}, "sites": [["Cs", "4c", 0, 0.0838, 0.25], ["Sr", "8f", 0, 0.3705, 0.0355], ["Ga", "4c", 0, 0.813, 0.25], ["O", "4a", 0, 0, 0], ["O", "4c", 0, 0.3844, 0.25], ["O", "8f", 0, 0.25, 0.619]], "relaxed_in": "r²SCAN", "starting_structure": "a calculated one from the Alexandria database"}, "values": {"refractive_index_at_long_wavelengths": 1.81, "electronic_permittivity": 3.28, "refractive_index_at_589_nm": 1.84, "refractive_index_at_589_nm_by_polarisation": {"along a": 1.85, "along b": 1.83, "along c": 1.84}, "birefringence_at_long_wavelengths": 0.016, "birefringence_at_589_nm": 0.017, "abbe_number": 36, "onset_of_direct_absorption_at_1_per_μm_eV": 4.28, "onset_above_band_gap_eV": 0.33, "onset_of_direct_absorption_at_10_per_μm_eV": 5.42, "direct_absorption_at_589_nm_per_μm": 0, "efficiency_of_an_ideal_solar_cell_0.5_μm_thick_by_direct_absorption_percent": 0.0}, "ground_state": {"method": "r²SCAN", "program": "dft", "energy_above_hull_meV_per_atom": 43, "magnetic_order": "none"}, "notes_on_the_results": {"notes": ["Every transition is moved up by 1.00 eV, which makes the least direct gap 4.08 eV, as in HSE06. The band gap in HSE06 is 3.95 eV, and without phonons nothing is absorbed between the two.", "The transition across r²SCAN's least direct gap, at Γ, is weak: its Kane energy 2|p|²/m is 0.42 eV, as a mean over polarisations (1.2 along a, 0.00 along b and 0.00 along c). That is summed over the 2 transitions within about 0.03 eV of the lowest. The first transition at that point whose mean Kane energy is 1 eV or more lies 0.75 eV higher.", "Some polarisation reaches 1 per μm at 4.13 eV, and at 4.32 eV all of them do, a spread of 0.19 eV. By axis, it is first reached at 4.13 eV along a, 4.32 eV along b and 4.27 eV along c.", "Up to 11 eV, the mean ε₂, smoothed by 0.1 eV, has a peak of 3.8 at 7.7 eV."]}, "run_times": {"this_property": ["HSE06 single point with band energies (16 atoms, 20 k-points, bands at 3 k-points): 17 s on 16 vCPUs (Intel Xeon).", "r²SCAN single point with independent-particle optics (16 atoms, 80 k-points, 40-point k-mesh for the optics, 143 bands, k·p interpolation between the k-points): 2.4 min on 4 vCPUs (Intel Xeon).", "r²SCAN single point with independent-particle optics (16 atoms, 80 k-points, 1 k-point for the optics, 48 empty bands): 36 s on 4 vCPUs (Intel Xeon).", "Together these used 17 vCPU-minutes."]}}